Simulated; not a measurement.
{"formula": "C17H18N2O", "space_group": "P-1", "property": "spin–orbit splittings at the band edges", "method": {"name": "r²SCAN with spin–orbit coupling", "program": "dft", "known_error": "In our tests on 11 semiconductors with no atom heavier than tellurium, r²SCAN's split-off energies were typically 5% under the measured ones (in Carrier and Wei, arXiv:cond-mat/0403409), while its gaps are usually too narrow, and its spin splittings have had only one test against measurement (Sakano et al., arXiv:1205.3005)."}, "notes": ["The bands, and so the gap, were made self-consistent with spin–orbit coupling, with no atom moved.", "The crystal has an inversion, which with time reversal keeps every level twofold, so no band's spins are split.", "Coordinates of k are in the reciprocal axes of the conventional cell.", "The remaining notes are on the crystal's structure and ground state.", "In a crystal of molecules, the gap in r²SCAN+rVV10 was typically 35 to 45% narrower than by G₀W₀ in our tests."], "values": {"r²SCAN_gap_without_the_coupling_eV": 2.8, "r²SCAN_gap_with_the_coupling_eV": 2.8, "valence_top_at": "zone-boundary point k = (0.5, 0, 0.5)", "conduction_bottom_at": "near k = (0.58, 0.23, 0.31)", "valence_spin_splitting_meV": 0, "valence_spin_splitting_coefficient_α_eV_Å": 0, "conduction_spin_splitting_meV": 0, "conduction_spin_splitting_coefficient_α_eV_Å": 0}, "structure": {"cell": {"a": 8.938, "b": 9.042, "c": 9.631, "alpha": 75.06, "beta": 63.33, "gamma": 75.24}, "sites": [["C", "2i", -0.0073, 0.338, 0.1729], ["C", "2i", 0.033, 0.0784, 0.3079], ["C", "2i", 0.0598, 0.8062, 0.762], ["C", "2i", 0.0931, 0.2463, 0.7635], ["C", "2i", 0.1357, 0.3664, 0.1773], ["C", "2i", 0.175, 0.1058, 0.3154], ["C", "2i", 0.2265, 0.2509, 0.2514], ["C", "2i", 0.2336, 0.5156, 0.3716], ["C", "2i", 0.2406, 0.1141, 0.7379], ["C", "2i", 0.245, 0.6457, 0.4152], ["C", "2i", 0.2715, 0.0327, 0.8726], ["C", "2i", 0.3805, 0.4156, 0.2946], ["C", "2i", 0.3946, 0.9042, 0.8726], ["C", "2i", 0.402, 0.6792, 0.3834], ["C", "2i", 0.4129, 0.825, 0.0215], ["C", "2i", 0.4521, 0.419, 0.6951], ["C", "2i", 0.4617, 0.5491, 0.7399], ["H", "2i", -0.0199, 0.2033, 0.7831], ["H", "2i", -0.0083, 0.9667, 0.361], ["H", "2i", 0.0782, 0.5703, 0.882], ["H", "2i", 0.0632, 0.2952, 0.8671], ["H", "2i", 0.1207, 0.3357, 0.6588], ["H", "2i", 0.1109, 0.4901, 0.3981], ["H", "2i", 0.1714, 0.8294, 0.7646], ["H", "2i", 0.1292, 0.7199, 0.4774], ["H", "2i", 0.1777, 0.4781, 0.1246], ["H", "2i", 0.1907, 0.0708, 0.9847], ["H", "2i", 0.2451, 0.0164, 0.3727], ["H", "2i", 0.3101, 0.8741, 0.1209], ["H", "2i", 0.3288, 0.3958, 0.7199], ["H", "2i", 0.3475, 0.6261, 0.7986], ["H", "2i", 0.4113, 0.7786, 0.4208], ["H", "2i", 0.4137, 0.7003, 0.0408], ["H", "2i", 0.4671, 0.162, 0.9817], ["H", "2i", 0.4984, 0.1008, 0.3665], ["O", "2i", 0.3252, 0.0791, 0.6033], ["N", "2i", 0.3719, 0.2797, 0.2552], ["N", "2i", 0.4977, 0.1546, 0.2594]], "relaxed_in": "r²SCAN+rVV10", "starting_structure": "a measured one from the Crystallography Open Database"}, "ground_state": {"method": "r²SCAN+rVV10", "program": "dft", "energy_above_hull_meV_per_atom": 187, "magnetic_order": "none"}, "notes_on_the_results": {"notes": ["Without the coupling, neither edge is a threefold level that lies clear of the other bands, so no split-off energy is given.", "The remaining notes are on the crystal's structure and ground state.", "Its volume ends 7% smaller than in the measured structure from which it began. The calculation leaves out thermal and zero-point expansion."]}, "run_times": {"this_property": ["r²SCAN single point, 2 runs (76 atoms): 5 s (18 k-points) and 44 s (80 k-points) on 16 vCPUs.", "r²SCAN single point with band energies, 3 runs (76 atoms, 18 k-points): from 10 s (bands at 30 k-points) to 21 s (bands at 97 k-points) on 16 vCPUs, summing to 50 s.", "r²SCAN+SOC single point with band energies (76 atoms, 18 k-points, with a search for the band edges over many further k-points): 27 s on 16 vCPUs (Intel Xeon).", "Together these used 34 vCPU-minutes."]}}